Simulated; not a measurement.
{"formula": "Y2PdIn", "space_group": "P4/mmm", "property": "optical response and colour of a metal", "method": {"name": "r²SCAN", "program": "dft", "known_error": "In our tests on 21 metals, its reflectance near 633 nm missed the measured one by 4 percentage points in the median, but by 19 to 28 in copper, TiN and AuAl₂, and in an earlier test by 38 in VN."}, "notes": ["The spectrum is that of independent particles, without local fields or spin–orbit coupling. The free electrons' damping isn't calculated, but taken as 0.1 eV. The transitions between bands are smeared by 0.1 eV, and their lifetimes, which would smooth peaks and dips, are left out.", "A reflectance is a flat surface's at normal incidence, and the colour is that of its mirror reflection in daylight. They and ε are means over polarisations. The film is free-standing and has that mean ε, and the sunlight is AM1.5G. The sphere is far smaller than the wavelength, and a value for a range is a mean over photon energy. The dip is the lowest clear local minimum from 390 to 750 nm, and its place is only rough.", "The lowest plasmon is taken as the first energy at which ε₁ rises through zero with an ε₂ under 2, or under 5 if that zero is sharp. The strongest peak of energy loss can lie far higher. Over 8 eV ε₁ often grazes zero, so the plasmon can be many eV wide, and another zero could have counted. Its energy hasn't been tested against measurement."], "caution": "The crystal's structure or ground state is in some doubt; see the notes after the results.", "structure": {"cell": {"a": 5.104, "c": 3.699}, "sites": [["Y", "2e", 0, 0.5, 0.5], ["Pd", "1a", 0, 0, 0], ["In", "1c", 0.5, 0.5, 0]], "relaxed_in": "r²SCAN", "starting_structure": "a calculated one from the Alexandria database"}, "values": {"unscreened_plasma_energy_of_free_electrons_eV": 4.45, "least_unscreened_plasma_energy_over_polarisations_eV": 4.39, "polarisation_of_plasmon_and_onset": "none, as they are those of the mean ε", "lowest_plasmon_eV": 11.71, "interband_onset_eV": null, "reflectance_percent": {"450 nm": 36, "550 nm": 43, "633 nm": 45, "650 nm": 46}, "permittivity_at_633_nm": {"ε1": -0.24, "ε2": 12}, "dip_in_reflectance": {"wavelength_nm": 470, "reflectance_percent": 36}, "interband_ε2": {"0.5 eV": 47, "0.75 eV": 24, "1 eV": 14, "1.25 eV": 12, "1.5 eV": 13, "2 eV": 11, "3 eV": 9.6, "5 eV": 7.2}, "plasmonic_quality_−ε1/ε2_at_633_nm": 0.02, "colour_CIELAB": {"L*": 71, "a*": 1, "b*": 7, "C*": 7}, "sunlight_absorbed_by_an_opaque_piece_percent": 47, "daylight_through_a_10_nm_film_percent": 40, "width_of_hyperbolic_range_eV": 0.0, "absorption_of_a_small_sphere_in_water_um2_per_um3": {"400 to 700 nm": 20, "700 to 1350 nm": 9.6}, "mean_interband_ε2_from_800_to_2500_nm": 19}, "ground_state": {"method": "r²SCAN", "program": "dft", "energy_above_hull_meV_per_atom": 105, "magnetic_order": "none"}, "notes_on_the_results": {"notes": ["The free electrons' plasma energy is 4.45 eV (4.4 across c and 4.6 along c). The mean ε₁ first rises through zero at 2.00 eV, but with an ε₂ of 11 that is too damped to count as a plasmon. The lowest zero that is sharp, or has little loss, is the plasmon at 11.71 eV.", "Up to 8 eV, the mean ε₂ of the transitions between bands has a local peak of 12 at 3.4 eV. It is already over 1 at 0.3 eV, the lowest energy that is looked at, so no onset is given. A clear window, in which it stays under 1 just above the plasmon, is looked for only where the plasmon lies under 5 eV.", "At 633 nm, by axis, ε is −0.57 + 10i across c and 0.41 + 14i along c. Depending on the polarisation, it reflects 44% across c and 48% along c, a contrast of 4 points.", "The absorption of a small sphere of it in water has no strong, clear peak between 0.5 and 5 eV, but rises to 70 μm² per μm³ by 5 eV. The sphere's plasmon needs ε₁ near −3.5 and a small ε₂.", "From 1.13 eV to 2.01 eV, ε₁ is negative for one polarisation and positive for another, and that is the widest of several such stretches. But to count as hyperbolic it has to be larger in size than ε₂ in both, and no such range is 0.05 eV wide. Within that stretch it comes nearest at 1.36 eV, where ε is −8.3 + 11i across c and 5.7 + 15i along c.", "The remaining notes are on the crystal's structure and ground state.", "Another structure of this formula, one from Alexandria in space group P4/mmm too but with its atoms arranged differently, lies 64 meV per atom below the crystal."]}, "run_times": {"this_property": ["r²SCAN single point with independent-particle optics (4 atoms, 588 k-points, 294-point k-mesh for the optics, 71 bands, k·p interpolation between the k-points): 51 s on 4 vCPUs (Intel Xeon)."]}}